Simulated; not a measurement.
{"formula": "RbRhNp2S4", "space_group": "Cmcm", "property": "orbital make-up of the electronic states", "method": {"name": "r²SCAN, with Löwdin's projections of the states", "program": "our DFT code", "known_error": "In our tests on 61 crystals, our DFT code and VASP agreed within 0.05 eV on a centre and 1 point on a share nine times in ten, but another choice of orbitals often changes a share by 10 to 60% of itself, and typically moves a centre by 0.1 eV, or by 0.3 for an early metal's d and 0.7 for a metal's p."}, "notes": ["Our DFT code projects the states on free atoms' orbitals, made orthogonal by Löwdin's method, and our own script averages over energy, so counts and shares are approximate.", "A shell's centre is the mean energy of the middle 80% of its filled states, over all its element's atoms, and its marks are the means around their 10% and 90% points. Its count includes its share of the bonds, so a formally empty shell has one too.", "Energies are from the Fermi level, and states are counted down to −12 eV, or −17 for Rb 4p, Np 6d and S 3p. A shell may have gaps between its marks, so its centre is a mean and needn't be a level. Weight in a distant band can pull a mark far out, and the centre too.", "In reality the 5f states of Np are much changed by spin–orbit coupling and by correlation, which are left out, so their figures are only a rough guide.", "Densities of states are of both spins, and are converged to about 5%, except beside narrow peaks and in dips. Those at the Fermi level are averaged over about 0.1 eV, so beside a steep edge they take in its tail.", "The empty d shell of Rb isn't projected on, though those of Ca, Sr and Ba are. So the other atoms' figures take in part of that weight, and can read up to about a fifth higher than they would beside one of those three.", "The rest of the states lies in shells that aren't named, such as most elements' outer s, or in no orbital, as between the atoms. Most metals' empty p shells aren't projected on, so their neighbours' counts and shares take in part of that weight.", "The d shell of Np is wide enough to take in part of the neighbours' states, so its weight in the filled states and at the Fermi level can be too high.", "These states are calculated without spin–orbit coupling, which would split Rb 4p.", "The remaining notes are on the crystal's structure and ground state.", "A partly filled 5f shell has several states in r²SCAN, and a calculation can end in one that is up to 0.1 eV per atom above the lowest, with another gap and another ranking of the magnetic orders. In our tests, r²SCAN's volumes for metals with moments on uranium, plutonium or americium ran from 6% too small to 15% too large.", "The ground state's moments on neptunium are the spins alone, without the orbital moments that spin–orbit coupling brings. The real moments on neptunium, and their order, may be quite different, and in many such metals they vanish.", "DFT can miss strong correlation in the 5f bands of neptunium, so the real states at the Fermi level may be quite different.", "r²SCAN can give a metal moments that are too large, or that the real one lacks, and can choose the wrong order."], "caution": "The crystal's structure or ground state is in some doubt; see the notes after the results.", "structure": {"cell": {"a": 3.899, "b": 14.231, "c": 13.855}, "sites": [["Rb", "4c", 0, 0.1043, 0.25], ["Rh", "4c", 0, 0.8357, 0.25], ["Np", "8f", 0, 0.3656, 0.0624], ["S", "4a", 0, 0, 0], ["S", "4c", 0, 0.425, 0.25], ["S", "8f", 0, 0.2645, 0.6078]], "relaxed_in": "r²SCAN", "starting_structure": "a calculated one from the Alexandria database"}, "values": {"filled_shells": {"Rb 4p": {"electrons_per_atom": 6.0, "centre_eV": -11.38, "lower_mark_eV": -11.6, "upper_mark_eV": -11.3}, "Rh 4d": {"electrons_per_atom": 8.2, "centre_eV": -2.29, "lower_mark_eV": -5.0, "upper_mark_eV": -0.5}, "Np 6d": {"electrons_per_atom": 2.2, "centre_eV": null, "lower_mark_eV": null, "upper_mark_eV": -0.9}, "Np 5f": {"electrons_per_atom": 4.1, "centre_eV": -0.85, "lower_mark_eV": -2.3, "upper_mark_eV": -0.4}, "S 3p": {"electrons_per_atom": 4.5, "centre_eV": -3.78, "lower_mark_eV": -5.2, "upper_mark_eV": -1.9}}, "states_at_the_fermi_level_per_eV_per_atom": 0.38, "mean_states_per_eV_per_atom_in_ranges_from_the_fermi_level": {"−1.5 to 0 eV": 1.08, "−0.3 to 0 eV": 0.54, "0 to 0.3 eV": 0.33, "0 to 1.5 eV": 0.56}, "shares_at_the_fermi_level_percent": {"Np 5f": 37, "Rh 4d": 31, "S 3p": 20, "Np 6d": 7, "the rest": 5}, "states_at_the_fermi_level_per_eV_per_atom_of_its_element": {"Rh 4d": 0.96, "Np 6d": 0.1, "Np 5f": 0.57, "S 3p": 0.15}}, "ground_state": {"method": "r²SCAN", "program": "our DFT code", "energy_above_hull_meV_per_atom": 68, "magnetic_order": "ferrimagnetic", "kind_of_order_is_decided_in_this_method": false}, "notes_on_the_results": {"notes": ["Part of Np 6d lies far down, among the s bands, which pull its lower mark down to −13.2 eV, and can pull its centre too, which comes out at −4.56 eV, so neither is given as a value.", "Within 1.5 eV of the Fermi level the density of states, per eV and atom and averaged over about 0.1 eV, is highest (2.07) at −0.85 eV. It stays above half of that from −1.08 to −0.43 eV. Within 1.5 eV of the Fermi level it is lowest (0.17) at +0.80 eV.", "The remaining notes are on the crystal's structure and ground state.", "The magnetic order is undecided, since the lowest states are too close to rank with confidence."]}, "run_times": {"this_property": ["Our DFT code, r²SCAN single point with density of states, 2 runs (16 atoms, 1,620-point k-mesh for the density of states, spin-polarised): 7.9 min (300 k-points) and 10 min (784 k-points) on 16 vCPUs (Intel Xeon)."]}}